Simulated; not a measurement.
{"formula": "Sr2MgGe2O7", "space_group": "P-42_1m", "property": "point defect", "of": {"defect": "Al on Ge's site"}, "method": {"name": "r²SCAN supercell at one k-point, searched from several starting structures in PBEsol, corrected for its size, and set against HSE06's band edges", "program": "VASP 6.6.1, with our DFT code for the band edges and the permittivity, and pydefect 0.10.1 for the correction", "known_error": "Twenty-four acceptors' levels were 0.26 eV from measured ones on average, and mostly too deep; formation energies were 0.5 eV off for Schottky and Frenkel pairs, nearly all in halides, and a like calculation of neutral oxygen vacancies was 0.8 eV off."}, "notes": ["Charges from +1 to −1 were calculated, in a supercell of 48 atoms whose images lie 9.8 Å apart. There, at one mean-value k-point, away from Γ, VASP relaxed eight defect structures with PBEsol, and then, with r²SCAN, the best at each charge that the defect held. A relaxation stops, often at its first step in the second functional, once it is predicted to gain under 4 meV more in the first or 8 meV in the second, and that gain is counted. One that runs out of steps may have up to 50 meV left. The size correction (after Kumagai and Oba) uses a static permittivity of 7.1 to 9.6 by axis.", "Only the nearest neighbours are listed, so longer bonds may be left out.", "The remaining notes are on the crystal's structure and ground state.", "The gap in r²SCAN is typically 20 to 30% too narrow, by our tests."], "caution": "Some of these results are doubtful; see the notes after them.", "structure": {"cell": {"a": 8.175, "c": 5.318}, "sites": [["Sr", "4e", 0.1652, 0.6652, 0.4917], ["Mg", "2a", 0, 0, 0], ["Ge", "4e", 0.3572, 0.8572, 0.0505], ["O", "2c", 0, 0.5, 0.817], ["O", "4e", 0.3615, 0.8615, 0.7261], ["O", "8f", 0.0816, 0.1783, 0.7949]], "relaxed_in": "r²SCAN", "starting_structure": "a calculated one from the Materials Project"}, "values": {"stable_charges": null, "transition_levels": null}, "ground_state": {"method": "r²SCAN", "program": "our DFT code", "energy_above_hull_meV_per_atom": 0, "magnetic_order": "none"}, "notes_on_the_results": {"notes": ["The band edges are HSE06's, by our DFT code, 5.5 eV apart. Aligned by the mean electrostatic potential, HSE06's valence-band top lies 0.80 eV below r²SCAN's, and its conduction-band bottom 0.30 eV above r²SCAN's, whose gap is 4.39 eV with the supercell's settings. Unless it is said below, a deep level stays put while those edges move, so its depth changes by that edge's shift.", "The defect's levels aren't settled, since at a charge of +1 the whole cell rearranged. Started from the same rearrangement, the perfect supercell gains nothing that matters in PBEsol, so the rearrangement is the defect's own, and reaches too far for this cell.", "The study goes on without counting those runs of the defect, so none of the numbers below is settled. As the Fermi level rises through the gap, the defect's charge goes from 0 to −1. (0/−1) lies 1.62 eV above the valence-band top and 3.87 eV below the conduction-band bottom. A missing state could only deepen the acceptor level.", "At a charge of −1, it has 4 O at 1.74 to 1.77 Å, where Ge had 4 O at 1.73 to 1.79 Å. At a charge of 0, with one unpaired electron and 69% of the atoms' spin on one O, it has 4 O at 1.72 to 1.78 Å, where Ge had 4 O at 1.73 to 1.79 Å.", "Formation energy, not settled: 0.84 eV with the Fermi level in mid-gap (1.97 eV at the valence-band top and −1.90 eV at the conduction-band bottom), under the conditions of growth that favour the defect most, with chemical potentials, counted from the elements at 0 K, of −6.84 eV for Al and −3.98 eV for Ge, in equilibrium with O₂ gas at 1000 K and 1 bar, solid MgO from the Materials Project, solid Sr₂GeO₄ from the Materials Project and solid Sr₂Al₂GeO₇ (structure by analogy). Where the energy is below zero, the defect would form until it had moved the Fermi level.", "At a charge of 0 the defect can capture an electron from the conduction-band bottom, which frees 3.87 eV. Its luminescence isn't settled, since its levels aren't, so these numbers are only for information. The atoms then move, by 3.9 amu^½ Å in mass-weighted distance, and give 1.24 eV to phonons, so the emission peaks at 2.63 eV. Of that relaxation, 0.49 eV is the correction for the cell's size, mostly for the ions' polarisation beyond it. The motion and its forces are only those within the cell. By the forces that set off that motion, the phonons' mean energy is 49 meV, and so the Huang–Rhys factor is 25. That makes the band 0.58 eV wide at half its height in the cold, and 0.68 eV at 300 K. The two states' parabolas cross 1.4 eV up, which is the classical barrier to capture without light. Any error in HSE06's gap passes into these energies.", "At a charge of +1 at least one starting structure didn't settle, or rearranged the whole cell, and is left out.", "These further numbers aren't settled. Another state at a charge of +1 isn't counted, since the whole cell rearranged. If it is counted, then by r²SCAN's own states, at +1, 0 and −1, (+1/0) lies 1.19 eV above the valence-band top."]}, "run_times": {"this_property": ["Our DFT code, r²SCAN single point (24 atoms, 24 k-points): 16 s on 4 vCPUs (AMD EPYC).", "Our DFT code, HSE06 single point with band energies (24 atoms, 16 k-points, bands at 2 k-points): 69 s on 16 vCPUs (AMD EPYC).", "Our DFT code, r²SCAN single point with band energies (24 atoms, 54 k-points, bands at 4 k-points): 33 s on 4 vCPUs (AMD EPYC).", "Our DFT code, r²SCAN DFPT Γ-point phonons, permittivity and Born charges with their ground state (24 atoms, 24 k-points, further k-points of its own for the field's response): 78 s on 16 vCPUs (AMD EPYC).", "pydefect, finite-size charge corrections, 11 runs: 2 to 3 s each on 4 vCPUs (AMD EPYC), summing to 31 s.", "Its runs, timed or not, include those on the perfect crystal, and any on an element, but not those behind its hull of competing phases."]}}